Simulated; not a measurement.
{"formula": "Sc2Zn3Ga2", "space_group": "C2/m", "property": "relaxed structure and formation energy", "method": {"name": "r²SCAN", "program": "dft", "known_error": "On alloys and other crystals with few anions or none in our tests, it missed measured formation enthalpies by 0.05 eV per atom and volumes by 1.5% on average. Its competing phases and elements may have used any of our builds. Put on one zero, their energies agreed within 0.13 meV per atom in nine of ten, but about one magnetic run in fifty ended in another state."}, "notes": ["A learned potential took the relaxation's first steps, and DFT finished it. No distortion of lower symmetry was looked for, except any that an order of spins or orbitals brings, so the crystal may be unstable against one.", "The hull is built from a list of measured and predicted phases of these elements, in the same method. Most of those were relaxed by a learned potential and then loosely by DFT, which in a few left the potential's cell as it was.", "In our tests the cohesive energies of 22 transition metals missed by 0.4 eV per atom on average, and a compound carries its elements' errors in proportion.", "The states at the Fermi level are averaged over about 0.1 eV.", "A label such as Zn1 counts that element's sites, in the structure's order.", "The formation energy is relative to hcp Sc (ferromagnetic in r²SCAN, unlike the real metal; the moments lower that metal by about 40 meV per Sc atom), hcp Zn and α-Ga.", "Our list of phases has no other structure of this formula, so none was compared."], "structure": {"cell": {"a": 9.944, "b": 4.09, "c": 6.377, "beta": 113.63}, "sites": [["Sc", "4i", 0.3486, 0, 0.2329], ["Zn", "2a", 0, 0, 0], ["Zn", "4i", 0.0937, 0, 0.4238], ["Ga", "4i", 0.3516, 0, 0.7665]], "relaxed_in": "r²SCAN", "before_relaxation": {"source": "a calculated one from the Alexandria database", "space_group": "C2/m", "cell": {"a": 10.029, "b": 4.132, "c": 6.421, "beta": 113.37}, "sites": [["Sc", "4i", 0.3485, 0, 0.2321], ["Zn", "2a", 0, 0, 0], ["Zn", "4i", 0.0949, 0, 0.426], ["Ga", "4i", 0.3508, 0, 0.7677]]}}, "values": {"formation_energy_eV_per_atom": -0.456, "energy_above_hull_meV_per_atom": 78, "cohesive_energy_eV_per_atom": 3.05, "band_gap_eV": 0.0, "states_at_fermi_level_per_eV_per_atom": 0.4, "unenhanced_sommerfeld_coefficient_mJ_per_K2_per_mol_of_atoms": 0.94, "density_g_per_cm3": 5.95, "volume_Å3_per_atom": 16.97, "magnetic_order": "none", "dimensions_of_bonding": 3, "is_polar": false, "nearest_neighbours_Å": {"Zn–Zn": 2.42, "Zn–Ga": 2.55, "Sc–Ga": 2.86}, "neighbours": {"Sc": "4 Ga (2 at 2.86, 1 at 2.98 and 1 at 2.99 Å), 8 Zn at 2.88 to 3.23 Å and 3 Sc (2 at 3.49 and 1 at 3.53 Å) [1 more Ga at 3.39 Å]", "Zn1": "2 Zn at 2.48 Å, 4 Ga at 2.61 Å and 6 Sc (2 at 3.18 and 4 at 3.23 Å)", "Zn2": "2 Zn at 2.42 and 2.48 Å, 3 Ga (2 at 2.55 and 1 at 2.62 Å) and 5 Sc (2 at 2.88, 2 at 3.04 and 1 at 3.22 Å)", "Ga": "5 Zn (2 at 2.55, 2 at 2.61 and 1 at 2.62 Å) and 4 Sc (2 at 2.86, 1 at 2.98 and 1 at 2.99 Å)"}, "shortest_distances_of_other_pairs_Å": {"Ga–Ga": 3.24}, "lowest_mixture_of_other_formulas": [{"formula": "ScZnGa", "space_group": "P6_3mc", "share_of_atoms": 0.757, "formation_energy_eV_per_atom": -0.617, "structure_is_from": "our own calculations"}, {"formula": "Sc2Zn17", "space_group": "R-3m", "share_of_atoms": 0.189, "formation_energy_eV_per_atom": -0.212, "structure_is_by_analogy": true}, {"formula": "Sc2ZnGa5", "space_group": "Pbam", "share_of_atoms": 0.053, "formation_energy_eV_per_atom": -0.519, "structure_is_from": "Alexandria"}], "energy_above_that_mixture_meV_per_atom": 78}, "notes_on_the_results": {"notes": ["No lower state came from starting with parallel or opposed spins."]}, "run_times": {"relaxation_and_ground_state": ["The learned potential PET-MAD, first guess at the structure, which DFT may not use (7 atoms): 15 s on 4 vCPUs (AMD EPYC).", "r²SCAN single point, 6 runs (7 atoms): from 10 s (288 k-points, light settings) to 25 s (288 k-points, spin-polarised, light settings) on 4 vCPUs (AMD EPYC), summing to 1.8 min.", "r²SCAN single point, 5 runs: from 8 s to 15 s (both of those: 14 atoms, 144 k-points, spin-polarised, light settings) on 16 vCPUs (AMD EPYC), summing to 50 s.", "r²SCAN relaxation (7 atoms, 300 k-points, 5 steps): 9 s on 16 vCPUs (AMD EPYC).", "r²SCAN single point with band energies (7 atoms, 420 k-points, bands at 488 k-points): 8 s on 16 vCPUs (AMD EPYC).", "Together these used 26 vCPU-minutes."]}}